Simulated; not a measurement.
{"material": "TaIr on AlGaSb₂(001)", "family": "metallic compounds on III–V and II–VI semiconductors", "design": {"semiconductor": "AlGaSb2", "face": "(001)", "contact": "TaIr"}, "name": "TaIr on AlGaSb₂(001)", "semiconductor": "AlGaSb2", "semiconductor_face": "(001)", "contact": "TaIr", "contact_structure": "relaxed from COD 1523600", "contact_space_group": "Pmma", "spin": "none, so any magnetic order is left out", "terminating_element": null, "segregated_element": null, "method": "Periodic cells of alternating semiconductor and contact, each with two interfaces and its own orientation of the contact, which takes the strain. The learned potential PET-MAD chose each cell's endings and arrangement. Our DFT code then relaxed all but the semiconductor's middle in r²SCAN (PAW, 480 eV). A barrier joins r²SCAN's Fermi level to the bulk's HSE06 band edges through the electrostatic potential in that middle, with spin–orbit coupling in the valence edge. It and the interface energy are means of the cell's two interfaces. The interface energy is against the bulk semiconductor and the strained contact, whose strain energy is the learned potential's, at the chemical potentials given, which are in the middle of any range that is left free, and against the pure element for any added atoms. That with no reservoir has each cell at the potentials that favour it least, of those that the two crystals allow with the difference between the two mixed elements held as given. A relaxation has settled once its forces are under 0.12 eV/Å and the next step promises under 0.03 eV, or once they are under 0.35 eV/Å and two steps have gained under 0.03 eV.", "check_against_measurements": {"summary": "This method failed its comparison with measurements on such contacts. Against 47 published barriers of cleanly laid contacts on III–V crystals, nearly all pure metals and two on an antimony-covered face, it was 0.30 eV off (root mean square), and 0.19 eV too low on average. The difference between two contacts on one crystal was 0.22 eV off, which is worse than the 0.17 eV of predicting none, though the difference between two semiconductors under one metal did beat that. These compounds, the ordered alloys and interface energies are unchecked. So these values are this method's, and aren't known to be a real contact's.", "properties": {}}, "notes": ["every interface is clean and at 0 K; the search lets the outer 3 to 4 Å of each crystal mix, which for a reactive metal can take up most or all of the contact, as that may be only 11 Å thick", "the search is short and can miss the lowest arrangement, and the barriers have no image lowering or band bending", "the k-mesh is shifted to leave out the zone's centre, so states at a band's very edge aren't sampled; a negative barrier means that the Fermi level lies in the band, and its size is rough", "VASP supplied the band edges' small steps from the k-mesh to the true extrema, and the spin–orbit shift", "the two mixed elements' chemical potentials differ as the energies of formation of AlSb and GaSb do, or as nearly as the contact allows", "AlGaSb₂ is an ordered crystal, which stands for the alloy with equal parts", "a parent compound's calculated gap is 0.2 to 0.4 eV too narrow, so this crystal's is probably narrower than the real alloy's"], "caution": "Some of these results are doubtful; see the notes after them.", "electron_barrier_eV": 0.54, "hole_barrier_eV": 0.31, "hse06_band_gap_eV": 0.85, "interface_energy_J_per_m2": 1.18, "interface_energy_with_no_reservoir_J_per_m2": 1.41, "values_are": "means over the cells", "cells_without_a_result": 0, "barrier_standard_error_eV": 0.14, "barrier_standard_error_is": "from the 0.14 eV by which such a contact's cells usually scatter", "chemical_potentials_against_the_elements_eV": {"Al": -0.3, "Ga": -0.23, "Sb": -0.23, "Ta": -0.64, "Ir": -0.64}, "cells": [{"contact_face": "(100)", "contact_strains_percent": [5.9, -2.6], "area_angstrom2": 114.0, "formula": "Al30Ga24Ir50Sb54Ta45", "electron_barrier_eV": 0.54, "hole_barrier_eV": 0.31, "interface_energy_J_per_m2": 1.18, "k_mesh": [4, 2, 1], "largest_force_eV_per_angstrom": 0.095, "relaxation_settled": true, "thickest_mixed_layer_angstrom": 2.7, "contact_atoms": 95, "contact_atoms_over_3.6_angstrom_from_the_semiconductors": 56, "structure_from_the_learned_potential": {"lattice_angstrom": [[4.358, 8.716, 0.0], [-8.716, 8.716, 0.0], [4.486, -0.044, 40.29]], "species": ["Ir", "Ir", "Ta", "Ta", "Ir", "Ta", "Ir", "Ta", "Ir", "Ir", "Ta", "Ta", "Ta", "Ir", "Ir", "Ta", "Al", "Al", "Ta", "Ta", "Ir", "Ir", "Ir", "Ir", "Ir", "Ir", "Ta", "Ir", "Ta", "Ir", "Ta", "Sb", "Al", "Sb", "Al", "Al", "Sb", "Sb", "Al", "Sb", "Ir", "Sb", "Al", "Sb", "Sb", "Sb", "Sb", "Sb", "Sb", "Ga", "Ga", "Ga", "Ga", "Ga", "Ga", "Sb", "Sb", "Sb", "Sb", "Sb", "Sb", "Al", "Al", "Al", "Al", "Al", "Al", "Sb", "Sb", "Sb", "Sb", "Sb", "Sb", "Ga", "Ga", "Ga", "Ga", "Ga", "Ga", "Sb", "Sb", "Sb", "Sb", "Sb", "Sb", "Al", "Al", "Al", "Al", "Al", "Al", "Sb", "Sb", "Sb", "Sb", "Sb", "Sb", "Ga", "Ga", "Ga", "Ga", "Ga", "Ga", "Sb", "Sb", "Sb", "Sb", "Sb", "Sb", "Al", "Al", "Al", "Al", "Al", "Al", "Sb", "Sb", "Sb", "Sb", "Sb", "Sb", "Ga", "Ga", "Ga", "Ga", "Ga", "Ga", "Sb", "Sb", "Ir", "Sb", "Sb", "Sb", "Sb", "Al", "Al", "Al", "Al", "Al", "Ta", "Ir", "Ir", "Ta", "Ta", "Ta", "Ta", "Ta", "Ir", "Ir", "Ir", "Ir", "Ir", "Ta", "Ta", "Ir", "Ta", "Ta", "Ir", "Ir", "Ir", "Ir", "Ir", "Ta", "Ir", "Ta", "Ta", "Ir", "Ta", "Ta", "Ta", "Ir", "Ta", "Ta", "Ta", "Ta", "Ta", "Ta", "Ta", "Ta", "Ir", "Ir", "Ir", "Ir", "Ir", "Ir", "Ir", "Ir", "Ir", "Ir", "Ir", "Ir", "Ir", "Ir", "Ir", "Ir", "Ta", "Ta", "Ta", "Ta", "Ta", "Ta", "Ta", "Ta"], "cartesian_positions_angstrom": [[-2.35, 9.531, -15.978], [-4.572, 5.238, -16.032], [-7.887, 9.028, -16.017], [-0.162, 11.223, -15.988], [-5.136, 10.642, -15.996], [-5.146, 7.984, -15.958], [0.328, 8.47, -15.912], [0.423, 5.749, -15.924], [-1.843, 4.117, -15.966], [0.831, 3.001, -15.949], [2.525, 10.147, -15.967], [-2.926, 12.323, -15.893], [-2.309, 6.854, -15.956], [-3.048, 14.941, -15.884], [2.997, 7.349, -15.832], [-5.641, 13.409, -15.832], [-3.81, 9.792, -13.995], [-1.655, 14.062, -13.874], [-3.397, 4.197, -13.846], [-6.67, 10.537, -13.838], [-1.116, 5.792, -13.754], [-6.67, 7.906, -13.753], [-3.946, 6.93, -13.748], [-1.689, 11.364, -13.664], [1.028, 10.16, -13.669], [3.743, 9.026, -13.647], [-0.72, 2.977, -13.716], [1.518, 4.552, -13.594], [1.533, 7.284, -13.628], [-4.514, 12.219, -13.574], [-4.403, 14.907, -13.434], [-1.209, 8.522, -13.556], [-0.036, 11.414, -11.739], [-4.96, 8.589, -11.755], [-7.85, 8.93, -11.649], [-4.375, 5.672, -11.598], [-2.893, 12.594, -11.515], [2.153, 9.03, -11.494], [-6.158, 11.733, -11.455], [-1.786, 4.575, -11.421], [-2.535, 15.261, -11.281], [2.059, 5.742, -11.117], [-1.856, 2.395, -9.83], [-0.207, 6.422, -9.394], [-4.309, 15.27, -9.354], [-4.439, 11.093, -9.34], [0.624, 2.073, -9.181], [-4.86, 6.532, -9.165], [-0.028, 10.916, -9.09], [-4.404, 4.404, -7.644], [-4.38, 8.816, -7.773], [-4.36, 13.134, -7.698], [0.017, -0.039, -7.689], [0.049, 4.373, -7.719], [0.016, 8.567, -7.732], [-2.179, 13.075, -6.152], [-6.537, 8.716, -6.152], [2.179, 4.358, -6.152], [2.179, 8.716, -6.152], [-2.179, 4.358, -6.152], [-2.179, 8.716, -6.152], [-2.179, 10.896, -4.608], [-6.537, 6.537, -4.608], [-6.537, 10.896, -4.608], [2.179, 6.537, -4.608], [-2.179, 2.179, -4.608], [-2.179, 6.537, -4.608], [0.0, 10.896, -3.064], [-4.358, 6.537, -3.064], [-4.358, 10.896, -3.064], [-4.358, 15.254, -3.064], [0.0, 2.179, -3.064], [0.0, 6.537, -3.064], [-4.358, 4.358, -1.532], [-4.358, 8.716, -1.532], [-4.358, 13.075, -1.532], [0.0, 0.0, -1.532], [0.0, 4.358, -1.532], [0.0, 8.716, -1.532], [-2.179, 13.075, 0.0], [-6.537, 8.716, 0.0], [2.179, 4.358, 0.0], [2.179, 8.716, 0.0], [-2.179, 4.358, 0.0], [-2.179, 8.716, 0.0], [-2.179, 10.896, 1.544], [-6.537, 6.537, 1.544], [-6.537, 10.896, 1.544], [2.179, 6.537, 1.544], [-2.179, 2.179, 1.544], [-2.179, 6.537, 1.544], [0.0, 10.896, 3.088], [-4.358, 6.537, 3.088], [-4.358, 10.896, 3.088], [-4.358, 15.254, 3.088], [0.0, 2.179, 3.088], [0.0, 6.537, 3.088], [-4.358, 4.358, 4.62], [-4.358, 8.716, 4.62], [-4.358, 13.075, 4.62], [0.0, 0.0, 4.62], [0.0, 4.358, 4.62], [0.0, 8.716, 4.62], [-2.179, 13.075, 6.152], [-6.537, 8.716, 6.152], [2.179, 4.358, 6.152], [2.179, 8.716, 6.152], [-2.179, 4.358, 6.152], [-2.179, 8.716, 6.152], [-2.176, 10.923, 7.657], [-6.549, 6.554, 7.685], [-6.522, 10.884, 7.718], [2.199, 6.533, 7.716], [-2.197, 2.184, 7.713], [-2.154, 6.5, 7.674], [-4.35, 6.505, 9.19], [-4.312, 11.001, 9.243], [-4.337, 15.124, 9.274], [-0.041, 10.987, 9.249], [0.001, 6.53, 9.267], [-0.005, 2.025, 9.271], [-3.451, 8.748, 10.324], [-0.923, 8.768, 10.473], [-0.714, 13.158, 10.741], [0.037, 4.254, 10.751], [-3.706, 13.044, 10.965], [4.158, 8.487, 10.904], [-6.006, 12.887, 12.736], [-7.176, 9.942, 12.739], [-2.074, 13.188, 12.803], [-1.396, 2.544, 12.815], [-4.402, 8.847, 12.863], [-2.49, 6.239, 12.911], [0.117, 9.312, 13.016], [0.332, 12.526, 13.083], [0.111, 5.068, 13.134], [-3.067, 15.434, 13.162], [3.027, 8.067, 13.158], [-2.627, 10.893, 13.242], [-3.981, 13.104, 15.044], [-6.638, 11.547, 15.141], [1.451, 8.199, 15.108], [2.016, 5.511, 15.193], [-0.184, 1.169, 15.214], [1.424, 10.923, 15.229], [-0.788, 6.647, 15.238], [-6.21, 8.722, 15.208], [-0.69, 3.912, 15.202], [-4.505, 15.897, 15.167], [-1.287, 9.402, 15.229], [-6.106, 6.104, 15.236], [-3.384, 5.008, 15.237], [-3.536, 7.653, 15.298], [-1.283, 12.094, 15.329], [-3.983, 10.452, 15.269], [-5.242, 11.64, 17.42], [0.765, 3.987, 17.431], [-7.404, 9.924, 17.436], [-5.228, 14.273, 17.424], [-2.542, 13.173, 17.446], [-1.425, 2.282, 17.466], [0.761, 6.655, 17.458], [2.91, 8.358, 17.454], [-1.976, 7.742, 17.484], [-1.935, 5.066, 17.496], [0.187, 9.451, 17.499], [0.255, 12.111, 17.506], [-7.418, 7.254, 17.485], [-4.696, 6.142, 17.528], [-2.555, 10.523, 17.542], [-4.721, 8.81, 17.514], [-3.454, 7.632, 19.764], [-1.261, 11.999, 19.77], [-3.998, 13.071, 19.761], [-6.208, 8.715, 19.75], [2.01, 5.452, 19.729], [-0.184, 1.103, 19.725], [-0.707, 6.543, 19.752], [1.46, 10.914, 19.759], [-3.401, 4.988, 19.808], [-1.234, 9.314, 19.792], [-3.974, 10.404, 19.797], [-6.155, 6.046, 19.788], [-6.673, 11.505, 19.757], [-4.502, 15.859, 19.761], [-0.675, 3.884, 19.768], [1.501, 8.252, 19.749], [-2.061, 7.75, 22.07], [0.147, 12.155, 22.08], [-2.575, 13.222, 22.081], [-4.804, 8.819, 22.042], [-5.296, 14.325, 22.058], [-7.5, 9.95, 22.041], [0.699, 6.729, 22.041], [-1.501, 2.341, 22.059], [-4.523, 6.127, 22.093], [-2.318, 10.508, 22.034], [-5.04, 11.586, 22.04], [-7.225, 7.235, 22.079], [0.974, 3.976, 22.031], [3.158, 8.328, 22.018], [-1.765, 5.051, 22.055], [0.433, 9.423, 22.032]]}, "structure_relaxed_in_r2scan": {"lattice_angstrom": [[4.358, 8.716, 0.0], [-8.716, 8.716, 0.0], [4.467, -0.171, 40.271]], "species": ["Ir", "Ir", "Ta", "Ta", "Ir", "Ta", "Ir", "Ta", "Ir", "Ir", "Ta", "Ta", "Ta", "Ir", "Ir", "Ta", "Al", "Al", "Ta", "Ta", "Ir", "Ir", "Ir", "Ir", "Ir", "Ir", "Ta", "Ir", "Ta", "Ir", "Ta", "Sb", "Al", "Sb", "Al", "Al", "Sb", "Sb", "Al", "Sb", "Ir", "Sb", "Al", "Sb", "Sb", "Sb", "Sb", "Sb", "Sb", "Ga", "Ga", "Ga", "Ga", "Ga", "Ga", "Sb", "Sb", "Sb", "Sb", "Sb", "Sb", "Al", "Al", "Al", "Al", "Al", "Al", "Sb", "Sb", "Sb", "Sb", "Sb", "Sb", "Ga", "Ga", "Ga", "Ga", "Ga", "Ga", "Sb", "Sb", "Sb", "Sb", "Sb", "Sb", "Al", "Al", "Al", "Al", "Al", "Al", "Sb", "Sb", "Sb", "Sb", "Sb", "Sb", "Ga", "Ga", "Ga", "Ga", "Ga", "Ga", "Sb", "Sb", "Sb", "Sb", "Sb", "Sb", "Al", "Al", "Al", "Al", "Al", "Al", "Sb", "Sb", "Sb", "Sb", "Sb", "Sb", "Ga", "Ga", "Ga", "Ga", "Ga", "Ga", "Sb", "Sb", "Ir", "Sb", "Sb", "Sb", "Sb", "Al", "Al", "Al", "Al", "Al", "Ta", "Ir", "Ir", "Ta", "Ta", "Ta", "Ta", "Ta", "Ir", "Ir", "Ir", "Ir", "Ir", "Ta", "Ta", "Ir", "Ta", "Ta", "Ir", "Ir", "Ir", "Ir", "Ir", "Ta", "Ir", "Ta", "Ta", "Ir", "Ta", "Ta", "Ta", "Ir", "Ta", "Ta", "Ta", "Ta", "Ta", "Ta", "Ta", "Ta", "Ir", "Ir", "Ir", "Ir", "Ir", "Ir", "Ir", "Ir", "Ir", "Ir", "Ir", "Ir", "Ir", "Ir", "Ir", "Ir", "Ta", "Ta", "Ta", "Ta", "Ta", "Ta", "Ta", "Ta"], "cartesian_positions_angstrom": [[-2.308, 9.536, -15.984], [-4.513, 5.246, -16.058], [-7.838, 9.038, -16.006], [-0.086, 11.198, -16.001], [-5.149, 10.629, -16.023], [-5.124, 7.944, -15.969], [0.373, 8.464, -15.912], [0.478, 5.734, -15.882], [-1.843, 4.116, -15.991], [0.856, 3.013, -15.937], [2.624, 10.111, -15.958], [-2.93, 12.294, -15.867], [-2.238, 6.85, -15.955], [-3.012, 14.915, -15.929], [3.028, 7.326, -15.861], [-5.618, 13.395, -15.792], [-3.824, 9.73, -14.031], [-1.606, 14.014, -13.917], [-3.381, 4.167, -13.877], [-6.674, 10.504, -13.786], [-1.15, 5.707, -13.745], [-6.636, 7.879, -13.795], [-3.952, 6.916, -13.775], [-1.677, 11.317, -13.687], [1.073, 10.159, -13.686], [3.775, 8.957, -13.651], [-0.712, 2.961, -13.723], [1.538, 4.542, -13.56], [1.573, 7.275, -13.656], [-4.522, 12.138, -13.591], [-4.293, 14.836, -13.459], [-1.176, 8.486, -13.572], [-0.054, 11.384, -11.752], [-4.934, 8.56, -11.778], [-7.812, 8.882, -11.658], [-4.418, 5.697, -11.61], [-2.907, 12.49, -11.533], [2.191, 9.044, -11.53], [-6.278, 11.737, -11.417], [-1.872, 4.619, -11.358], [-2.584, 15.168, -11.352], [1.942, 5.79, -11.05], [-1.911, 2.417, -9.83], [-0.306, 6.463, -9.335], [-4.293, 15.27, -9.362], [-4.484, 11.091, -9.36], [0.57, 2.113, -9.171], [-4.942, 6.532, -9.142], [-0.079, 10.925, -9.097], [-4.391, 4.421, -7.64], [-4.372, 8.808, -7.777], [-4.357, 13.13, -7.708], [0.011, -0.019, -7.688], [0.039, 4.4, -7.694], [0.023, 8.585, -7.703], [-2.179, 13.075, -6.152], [-6.537, 8.716, -6.152], [2.179, 4.358, -6.152], [2.179, 8.716, -6.152], [-2.179, 4.358, -6.152], [-2.179, 8.716, -6.152], [-2.179, 10.896, -4.608], [-6.537, 6.537, -4.608], [-6.537, 10.896, -4.608], [2.179, 6.537, -4.608], [-2.179, 2.179, -4.608], [-2.179, 6.537, -4.608], [0.0, 10.896, -3.064], [-4.358, 6.537, -3.064], [-4.358, 10.896, -3.064], [-4.358, 15.254, -3.064], [0.0, 2.179, -3.064], [0.0, 6.537, -3.064], [-4.358, 4.358, -1.532], [-4.358, 8.716, -1.532], [-4.358, 13.075, -1.532], [0.0, 0.0, -1.532], [0.0, 4.358, -1.532], [0.0, 8.716, -1.532], [-2.179, 13.075, 0.0], [-6.537, 8.716, 0.0], [2.179, 4.358, 0.0], [2.179, 8.716, 0.0], [-2.179, 4.358, 0.0], [-2.179, 8.716, 0.0], [-2.179, 10.896, 1.544], [-6.537, 6.537, 1.544], [-6.537, 10.896, 1.544], [2.179, 6.537, 1.544], [-2.179, 2.179, 1.544], [-2.179, 6.537, 1.544], [0.0, 10.896, 3.088], [-4.358, 6.537, 3.088], [-4.358, 10.896, 3.088], [-4.358, 15.254, 3.088], [0.0, 2.179, 3.088], [0.0, 6.537, 3.088], [-4.358, 4.358, 4.62], [-4.358, 8.716, 4.62], [-4.358, 13.075, 4.62], [0.0, 0.0, 4.62], [0.0, 4.358, 4.62], [0.0, 8.716, 4.62], [-2.179, 13.075, 6.152], [-6.537, 8.716, 6.152], [2.179, 4.358, 6.152], [2.179, 8.716, 6.152], [-2.179, 4.358, 6.152], [-2.179, 8.716, 6.152], [-2.189, 10.928, 7.666], [-6.558, 6.555, 7.686], [-6.536, 10.885, 7.72], [2.193, 6.538, 7.713], [-2.223, 2.189, 7.714], [-2.177, 6.503, 7.676], [-4.367, 6.53, 9.206], [-4.33, 11.007, 9.254], [-4.348, 15.154, 9.276], [-0.057, 11.006, 9.271], [-0.018, 6.557, 9.253], [-0.03, 2.054, 9.27], [-3.464, 8.764, 10.35], [-0.933, 8.777, 10.485], [-0.713, 13.197, 10.765], [0.099, 4.285, 10.742], [-3.756, 13.062, 10.949], [4.077, 8.55, 10.88], [-5.991, 12.918, 12.793], [-7.234, 9.937, 12.753], [-2.123, 13.186, 12.802], [-1.372, 2.556, 12.865], [-4.431, 8.87, 12.868], [-2.468, 6.256, 12.909], [0.06, 9.314, 13.04], [0.302, 12.59, 13.122], [0.127, 5.092, 13.13], [-3.089, 15.439, 13.184], [2.994, 8.095, 13.148], [-2.611, 10.88, 13.266], [-3.967, 13.094, 15.047], [-6.652, 11.552, 15.193], [1.421, 8.19, 15.095], [2.025, 5.543, 15.203], [-0.191, 1.179, 15.205], [1.416, 10.953, 15.212], [-0.804, 6.655, 15.236], [-6.18, 8.714, 15.181], [-0.635, 3.946, 15.236], [-4.55, 15.922, 15.164], [-1.283, 9.423, 15.283], [-6.146, 6.101, 15.244], [-3.362, 5.029, 15.252], [-3.501, 7.67, 15.241], [-1.301, 12.116, 15.343], [-3.972, 10.48, 15.292], [-5.213, 11.635, 17.458], [0.803, 3.97, 17.484], [-7.387, 9.909, 17.422], [-5.208, 14.259, 17.436], [-2.52, 13.161, 17.464], [-1.423, 2.278, 17.446], [0.802, 6.653, 17.457], [2.954, 8.335, 17.447], [-1.921, 7.736, 17.478], [-1.905, 5.076, 17.516], [0.272, 9.439, 17.477], [0.272, 12.111, 17.519], [-7.417, 7.243, 17.482], [-4.676, 6.137, 17.516], [-2.515, 10.484, 17.578], [-4.688, 8.794, 17.478], [-3.419, 7.654, 19.706], [-1.262, 12.018, 19.752], [-4.013, 13.091, 19.765], [-6.21, 8.742, 19.707], [2.01, 5.466, 19.742], [-0.198, 1.117, 19.699], [-0.664, 6.55, 19.73], [1.464, 10.925, 19.745], [-3.39, 5.0, 19.814], [-1.2, 9.311, 19.791], [-3.959, 10.386, 19.793], [-6.143, 6.044, 19.78], [-6.657, 11.481, 19.77], [-4.473, 15.854, 19.765], [-0.674, 3.875, 19.787], [1.535, 8.25, 19.761], [-2.044, 7.655, 22.029], [0.154, 12.076, 22.058], [-2.548, 13.158, 22.074], [-4.765, 8.716, 22.002], [-5.273, 14.248, 22.057], [-7.472, 9.862, 22.02], [0.717, 6.641, 22.025], [-1.494, 2.276, 22.061], [-4.52, 6.044, 22.072], [-2.281, 10.421, 22.031], [-5.008, 11.496, 22.045], [-7.222, 7.159, 22.075], [0.993, 3.889, 22.018], [3.189, 8.246, 22.016], [-1.747, 4.977, 22.052], [0.481, 9.336, 22.05]]}}], "notes_on_the_results": {"notes": ["in its cell the two crystals have mixed, so the interface isn't abrupt: the barrier there is that of the mixed layer found, and not of the contact's own crystal and face, and the interface energy includes the heat of that reaction, as far as this thin cell and short search let it go", "the search could add or remove atoms at the chemical potentials given, as if from a reservoir, and the interface energy includes what that gained; had the two crystals been their only source, with pure elements left over or the alloy's proportions shifted, the same cells would give 1.41 J/m², or less if those elements reacted in turn", "along (001) this ordered alloy is a stack of pure planes, and the search tried only three of each face's four endings, so which parent compound's layer meets the contact, and a surplus of up to a plane, may come from that limit or from only a slight preference"]}, "run_times": ["structure search with the learned potential PET-MAD (203 atoms): 1,336 s on 16 vCPUs (AMD EPYC).", "r²SCAN relaxation in our DFT code (203 atoms): 338 s on 60 vCPUs (Intel Xeon).", "r²SCAN single point in our DFT code (203 atoms): 324 s on 60 vCPUs (AMD EPYC)."]}